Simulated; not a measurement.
{"formula": "Ba2CuIn4Ga3", "space_group": "P-4m2", "property": "optical response and colour of a metal", "method": {"name": "r²SCAN", "program": "dft", "known_error": "In our tests on 21 metals, its reflectance near 633 nm missed the measured one by 4 percentage points in the median, but by 19 to 28 in copper, TiN and AuAl₂, and in an earlier test by 38 in VN."}, "notes": ["The spectrum is that of independent particles, without local fields or spin–orbit coupling. The free electrons' damping isn't calculated, but taken as 0.1 eV. The transitions between bands are smeared by 0.1 eV, and their lifetimes, which would smooth peaks and dips, are left out.", "A reflectance is a flat surface's at normal incidence, and the colour is that of its mirror reflection in daylight. They and ε are means over polarisations. The film is free-standing and has that mean ε, and the sunlight is AM1.5G. The sphere is far smaller than the wavelength, and a value for a range is a mean over photon energy.", "The lowest plasmon is taken as the first energy at which ε₁ rises through zero with an ε₂ under 2, or under 5 if that zero is sharp. The strongest peak of energy loss can lie far higher. Over 8 eV ε₁ often grazes zero, so the plasmon can be many eV wide, and another zero could have counted. Its energy hasn't been tested against measurement."], "structure": {"cell": {"a": 4.732, "c": 11.426}, "sites": [["Ba", "2g", 0, 0.5, 0.243], ["Cu", "1a", 0, 0, 0], ["In", "1c", 0.5, 0.5, 0.5], ["In", "1d", 0, 0, 0.5], ["In", "2g", 0, 0.5, 0.8811], ["Ga", "1b", 0.5, 0.5, 0], ["Ga", "2g", 0, 0.5, 0.6395]], "relaxed_in": "r²SCAN", "starting_structure": "a calculated one from the Alexandria database"}, "values": {"unscreened_plasma_energy_of_free_electrons_eV": 4.01, "least_unscreened_plasma_energy_over_polarisations_eV": 2.89, "polarisation_of_plasmon_and_onset": "across c", "lowest_plasmon_eV": 11.22, "interband_onset_eV": null, "reflectance_percent": {"450 nm": 60, "550 nm": 58, "633 nm": 61, "650 nm": 61}, "permittivity_at_633_nm": {"ε1": -5.2, "ε2": 24}, "interband_ε2": {"0.5 eV": 71, "0.75 eV": 33, "1 eV": 22, "1.25 eV": 20, "1.5 eV": 23, "2 eV": 23, "3 eV": 15, "5 eV": 4.9}, "plasmonic_quality_−ε1/ε2_at_633_nm": 0.22, "colour_CIELAB": {"L*": 81, "a*": 2, "b*": -1, "C*": 2}, "sunlight_absorbed_by_an_opaque_piece_percent": 39, "daylight_through_a_10_nm_film_percent": 20, "width_of_hyperbolic_range_eV": 0.0, "absorption_of_a_small_sphere_in_water_um2_per_um3": {"400 to 700 nm": 13, "700 to 1350 nm": 5.5}, "mean_interband_ε2_from_800_to_2500_nm": 30}, "ground_state": {"method": "r²SCAN", "program": "dft", "energy_above_hull_meV_per_atom": 57, "magnetic_order": "none"}, "notes_on_the_results": {"notes": ["The free electrons' plasma energy is 4.01 eV (4.5 across c and 2.9 along c). The plasmon is given for light polarised across c, where the crystal conducts best. That polarisation's ε₁ first rises through zero at 1.27 eV, but with an ε₂ of 20 that is too damped to count as a plasmon. The lowest zero that is sharp, or has little loss, is the plasmon at 11.22 eV.", "Up to 8 eV, the mean ε₂ of the transitions between bands has a local peak of 32 at 1.8 eV. For light polarised across c, the ε₂ of the transitions between bands is already over 1 at 0.3 eV, the lowest energy that is looked at, so no onset is given. A clear window, in which it stays under 1 just above the plasmon, is looked for only where the plasmon lies under 5 eV.", "At 633 nm, depending on the polarisation, it reflects 63% across c and 55% along c, a contrast of 8 points.", "The absorption of a small sphere of it in water has no strong, clear peak between 0.5 and 5 eV, but rises to 104 μm² per μm³ by 5 eV. The sphere's plasmon needs ε₁ near −3.5 and a small ε₂.", "From 1.16 eV to 1.26 eV, ε₁ is negative for one polarisation and positive for another. But to count as hyperbolic it has to be larger in size than ε₂ in both, and no such range is 0.05 eV wide. Within that stretch it comes nearest at 1.22 eV, where ε is −1.8 + 20i across c and 2.3 + 23i along c."]}, "run_times": {"this_property": ["r²SCAN single point with independent-particle optics (10 atoms, 256 k-points, 128-point k-mesh for the optics, 147 bands, k·p interpolation between the k-points): 2.2 min on 4 vCPUs (AMD EPYC)."]}}